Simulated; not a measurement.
{"formula": "La2Co2Cu", "space_group": "Immm", "property": "Bader charges", "method": {"name": "r²SCAN, with Bader's analysis of the density", "program": "our DFT code", "known_error": "In our tests on over 100 crystals, our DFT code's and VASP's mean charges of an element differed by 0.01 e in the median, and by about 0.3 e at most, in perchlorates, where our DFT code's match a calculation with all the electrons."}, "notes": ["A Bader charge is not an oxidation state: in a salt it's usually smaller, and in an alloy it also counts how the atoms share the space.", "Our own script averages the atoms' charges, and gives any maximum of the density on a bond between two like atoms of a non-metal or metalloid to those atoms.", "Electrons between the atoms, as in an electride, count as an atom's unless the density has a maximum there.", "The remaining notes are on the crystal's structure and ground state.", "r²SCAN puts the magnetic metals Cr, Fe and Co too low in energy beside many of their compounds, so one that has been made can seem unstable, most of all where that element is among its competing phases.", "r²SCAN can give a metal moments that are too large, or that the real one lacks, and can choose the wrong order."], "caution": "The crystal's structure or ground state is in some doubt; see the notes after the results.", "structure": {"cell": {"a": 4.6, "b": 4.805, "c": 9.018}, "sites": [["La", "4i", 0, 0, 0.3108], ["Co", "4g", 0, 0.2476, 0], ["Cu", "2b", 0, 0.5, 0.5]], "relaxed_in": "r²SCAN", "starting_structure": "a calculated one from the Alexandria database"}, "values": {"mean_charges_e": {"La": 1.13, "Co": -0.77, "Cu": -0.72}, "mean_basin_volumes_Å3": {"La": 22.8, "Co": 18.0, "Cu": 18.1}}, "ground_state": {"method": "r²SCAN", "program": "our DFT code", "energy_above_hull_meV_per_atom": 89, "magnetic_order": "antiferromagnetic"}, "notes_on_the_results": {"notes": ["The remaining notes are on the crystal's structure and ground state.", "The crystal's relaxation moved far from the starting structure.", "The crystal's relaxation began in space group C2/m with 5 atoms in the primitive cell, and ended within 0.03 Å of the higher symmetry of space group Immm.", "In its magnetic order, a distortion strains the crystal by up to 0.2%, which is averaged out in the structure that is given."]}, "run_times": {"this_property": ["Our DFT code, r²SCAN single point with Bader charges (10 atoms, 480 k-points, spin-polarised): 2.5 min on 16 vCPUs (Intel Xeon)."]}}